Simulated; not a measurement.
{"formula": "TaNi15Ge4", "space_group": "P4/mmm", "property": "Bader charges", "method": {"name": "r²SCAN, with Bader's analysis of the density", "program": "our DFT code", "known_error": "In our tests on over 100 crystals, our DFT code's and VASP's mean charges of an element differed by 0.01 e in the median, and by about 0.3 e at most, in perchlorates, where our DFT code's match a calculation with all the electrons."}, "notes": ["Sites are numbered by element in the order of the structure's list, and are given only where an element's atoms differ by 0.05 e or more.", "A Bader charge is not an oxidation state: in a salt it's usually smaller, and in an alloy it also counts how the atoms share the space.", "Our own script averages the atoms' charges, and gives any maximum of the density on a bond between two like atoms of a non-metal or metalloid to those atoms.", "Electrons between the atoms, as in an electride, count as an atom's unless the density has a maximum there.", "The values leave out spin–orbit coupling."], "structure": {"cell": {"a": 3.559, "c": 17.728}, "sites": [["Ta", "1a", 0, 0, 0], ["Ni", "1c", 0.5, 0.5, 0], ["Ni", "2e", 0, 0.5, 0.5], ["Ni", "2h", 0.5, 0.5, 0.2024], ["Ni", "2h", 0.5, 0.5, 0.4006], ["Ni", "4i", 0, 0.5, 0.1029], ["Ni", "4i", 0, 0.5, 0.3018], ["Ge", "2g", 0, 0, 0.2054], ["Ge", "2g", 0, 0, 0.4018]], "relaxed_in": "r²SCAN", "starting_structure": "a calculated one from the Alexandria database"}, "values": {"mean_charges_e": {"Ta": 1.37, "Ni": -0.14, "Ge": 0.2}, "charges_of_unlike_sites_e": {"Ni1": -0.44, "Ni2": -0.08, "Ni3": -0.08, "Ni4": -0.07, "Ni5": -0.25, "Ni6": -0.07}, "mean_basin_volumes_Å3": {"Ta": 12.0, "Ni": 10.8, "Ge": 12.5}}, "ground_state": {"method": "r²SCAN", "program": "our DFT code", "energy_above_hull_meV_per_atom": 0, "magnetic_order": "none"}, "run_times": {"this_property": ["Our DFT code, r²SCAN single point with Bader charges (20 atoms, 1,014 k-points): 62 s on 16 vCPUs (Intel Xeon)."]}}